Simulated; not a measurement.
{"formula": "GaTa2V2Se8", "space_group": "Imm2", "property": "band gap", "method": {"name": "HSE06, without phonons or spin–orbit coupling", "program": "dft", "known_error": "In our tests on 44 magnetic insulators of 3d metals, HSE06 missed the measured gap, mostly an edge of absorption, by 0.7 eV on average, and was usually too wide."}, "notes": ["The least direct gap is taken within one spin.", "Whether the gap is direct is judged in the zone of the magnetic cell, which is twice as large as the crystal's primitive cell and folds its bands.", "HSE06 can open a false gap in a magnetic chalcogenide, pnictide or intermetallic compound of V, Cr, Fe, Co or Ni that is really a metal, or make a real gap far too wide: in one of our tests three times the measured one.", "Spin–orbit coupling, which is left out, may change this gap.", "The remaining notes are on the crystal's structure and ground state.", "r²SCAN can choose the wrong magnetic order, or give one to a crystal that really has none."], "caution": "The crystal's structure or ground state is in some doubt; see the notes after the results.", "structure": {"cell": {"a": 7.38, "b": 7.437, "c": 10.37}, "sites": [["Ga", "2a", 0, 0, 0], ["Ta", "4c", 0.2094, 0, 0.3948], ["V", "4d", 0, 0.223, 0.6062], ["Se", "4c", 0.2593, 0, 0.6272], ["Se", "4c", 0.272, 0, 0.1301], ["Se", "4d", 0, 0.2627, 0.363], ["Se", "4d", 0, 0.2685, 0.8616]], "relaxed_in": "r²SCAN", "starting_structure": "a guess, made by putting other elements into another crystal's structure, and relaxing or resizing it with learned potentials"}, "values": {"band_gap_eV": 0.85, "gap_type": "between opposite spins", "least_direct_gap_eV": 1.11, "band_gap_with_spin_orbit_eV": null}, "ground_state": {"method": "r²SCAN", "program": "dft", "energy_above_hull_meV_per_atom": 0, "band_gap_eV": 0.16, "band_gap_with_spin_orbit_eV": 0.16, "magnetic_order": "ferrimagnetic", "kind_of_order_is_decided_in_this_method": false}, "notes_on_the_results": {"notes": ["The valence top is in the majority spin, and the conduction bottom in the other.", "HSE06 with spin–orbit coupling isn't set up here for magnets. The change that the coupling makes in r²SCAN would leave a gap of 0.85 eV, but what it does to this partly filled shell there needn't hold in HSE06.", "The remaining notes are on the crystal's structure and ground state.", "The magnetic order is undecided, since the runs disagree on how the lowest states rank.", "In its magnetic order, a distortion shifts atoms by up to 0.04 Å, which is averaged out in the structure that is given.", "Calculated moments can open a gap as narrow as this crystal's in one that is really a metal, as r²SCAN's do in TaSe₂, though a real gap may also be wider."]}, "run_times": {"this_property": ["HSE06 single point with band energies (26 atoms, 18 k-points, bands at 8 k-points, spin-polarised): 2.3 min on 32 vCPUs (AMD EPYC).", "PBEsol+U single point (26 atoms, 4 k-points, spin-polarised): 22 s on 4 vCPUs (AMD EPYC).", "HSE06 single point (26 atoms, 18 k-points, spin-polarised): 1.7 min on 32 vCPUs (AMD EPYC).", "Together these used 2.1 vCPU-hours."]}}